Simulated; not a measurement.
{"formula": "Fr2Ti2O5", "space_group": "C2/m", "property": "orbital make-up of the electronic states", "method": {"name": "r²SCAN+U (U = 1.4 eV on Ti), with Löwdin's projections of the states", "program": "our DFT code", "known_error": "In our tests on eleven compounds of Cr to Ni, VASP's U, which acts on other orbitals than our DFT code's, gave the d states 1 to 9 points more of the valence edge, in one made the lowest empty state another band's, and moved the d states' centre up by up to 0.4 eV and the anion's p down by up to 0.6 in the five where those were compared, while another choice of orbitals often changes a share by 10 to 60% of itself."}, "notes": ["Our DFT code projects the states on free atoms' orbitals, made orthogonal by Löwdin's method, and our own script averages over energy, so counts and shares are approximate.", "A shell's centre is the mean energy of the middle 80% of its filled states, over all its element's atoms, and its marks are the means around their 10% and 90% points. Its count includes its share of the bonds, so a formally empty shell has one too.", "What a shell has below the lowest energy that is counted, as in the 2s bands of N, O and F, is left out, so its count can be short.", "Energies are from the valence-band top, and states are counted down to −12 eV. A shell may have gaps between its marks, so its centre is a mean and needn't be a level. Weight in a distant band can pull a mark far out, and the centre too.", "The U lowers the filled states of the shell that it acts on and raises the empty ones, so these figures depend on its size.", "The shares of the highest filled and the lowest empty state are means over any states that are degenerate with them. Those within 0.3 eV can differ, since a flatter band nearby can outweigh that state.", "The rest of the states lies in shells that aren't named, such as most elements' outer s, or in no orbital, as between the atoms. Most metals' empty p shells aren't projected on, so their neighbours' counts and shares take in part of that weight.", "The values leave out spin–orbit coupling.", "The remaining notes are on the crystal's structure and ground state.", "Nearly all the compounds of Fr from which the hull is built are copies of like elements' compounds, so a missing competing phase is likelier than usual.", "In our tests on oxides, the gap in r²SCAN with a U missed measured ones by 0.5 eV on average, and was about as often too wide as too narrow."], "values": {"filled_shells": {"Ti 3d": {"electrons_per_atom": 2.0, "centre_eV": -2.13, "lower_mark_eV": -3.6, "upper_mark_eV": -0.9}, "O 2p": {"electrons_per_atom": 5.0, "centre_eV": -1.47, "lower_mark_eV": -3.3, "upper_mark_eV": -0.3}}, "shares_within_0.3_eV_of_the_valence_band_top_percent": {"O 2p": 95, "Ti 3d": 2, "the rest": 3}, "shares_within_0.3_eV_of_the_conduction_band_bottom_percent": {"Ti 3d": 93, "O 2p": 5, "the rest": 2}, "shares_of_the_highest_filled_state_percent": {"O 2p": 96, "the rest": 4}, "shares_of_the_lowest_empty_state_percent": {"Ti 3d": 93, "O 2p": 6, "the rest": 1}}, "structure": {"cell": {"a": 11.459, "b": 3.878, "c": 7.748, "beta": 101.7}, "sites": [["Fr", "4i", 0.394, 0, 0.652], ["Ti", "4i", 0.1463, 0, 0.9212], ["O", "2a", 0, 0, 0], ["O", "4i", 0.1169, 0, 0.6947], ["O", "4i", 0.3211, 0, 0.0194]], "relaxed_in": "r²SCAN+U (U = 1.4 eV on Ti)", "starting_structure": "a guess, made by putting other elements into another crystal's structure, with its cell estimated from like compounds, by learned potentials and a fit to DFT's volumes"}, "ground_state": {"method": "r²SCAN+U", "program": "our DFT code", "energy_above_hull_meV_per_atom": 0, "magnetic_order": "none"}, "run_times": {"this_property": ["Our DFT code, r²SCAN+U single point with density of states (9 atoms, 196 k-points, 1,800-point k-mesh for the density of states): 33 s on 16 vCPUs (Intel Xeon)."]}}